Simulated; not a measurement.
{"formula": "CsMoH2Br8", "space_group": "P-1", "property": "magnetic ordering temperature, exchange couplings and magnons", "method": {"name": "r²SCAN+U+rVV10 (U = 2.7 eV on Mo) fit to collinear orders' energies, with a classical Monte Carlo", "program": "The DFT code and UppASD 6.0.2", "known_error": "On oxides and fluorides with a U it was mostly too low, and came within a quarter of the measured ordering temperature for 7 of 9 in our first test but only 1 of 11 in a second, where it gave 0.1 to 2 times the measured one, and it was far too high for a ferromagnetic iodide."}, "notes": ["These values belong to the calculated collinear order, which may well not be the real one, and another order would have others.", "The couplings are from the energies of collinear orders, with the relaxed crystal held. 14 runs were made, in cells of up to 24 atoms. The k-meshes have 32 to 36 points.", "The Curie–Weiss temperature is much rougher than an ordering temperature, and can have the wrong sign where couplings compete.", "A coupling's neighbours are the number of such pairs that an atom of its first site has, on average.", "With the same couplings, quantum spins S would have mean-field and Curie–Weiss temperatures (S + 1)/S times as large as these classical ones.", "With a U the couplings and magnons may still be too strong. Classical spins order too low, which can hide that in the temperature.", "The remaining notes are on the crystal's structure and ground state.", "r²SCAN+U+rVV10 can choose the wrong magnetic order, or give one to a crystal that really has none."], "caution": "Some of these results are doubtful; see the notes after them.", "structure": {"cell": {"a": 6.601, "b": 6.48, "c": 9.234, "alpha": 91.67, "beta": 61.31, "gamma": 81.49}, "sites": [["Cs", "1a", 0, 0, 0], ["Mo", "1b", 0, 0, 0.5], ["H", "2i", 0.5383, 0.628, 0.2861], ["Br", "2i", 0.005, 0.316, 0.6561], ["Br", "2i", 0.3083, 0.1068, 0.2364], ["Br", "2i", 0.3175, 0.7889, 0.5457], ["Br", "2i", 0.332, 0.446, 0.8912]], "relaxed_in": "r²SCAN+U+rVV10 (U = 2.7 eV on Mo)", "starting_structure": "a calculated one from the Alexandria database"}, "values": {"curie_temperature_K": 12, "mean_field_temperature_K": 22, "curie_weiss_temperature_K": 22, "model_keeps_the_order": true, "magnon_bandwidth_meV": 23, "spin_wave_stiffness_meV_Å2": 47, "exchange_stiffness_pJ_per_m": 0.06, "mean_spins_with_what_they_induce_μB": {"Mo": 1.0}, "chief_couplings": [{"pair": "Mo–Mo", "distance_Å": 6.48, "neighbours": 2, "J_meV": 1.33}, {"pair": "Mo–Mo", "distance_Å": 6.6, "neighbours": 2, "J_meV": 1.47}, {"pair": "Mo–Mo", "distance_Å": 9.23, "neighbours": 2, "J_meV": 0.06}]}, "ground_state": {"method": "r²SCAN+U+rVV10", "program": "dft", "energy_above_hull_meV_per_atom": 66, "magnetic_order": "ferromagnetic", "kind_of_order_is_decided_in_this_method": false}, "notes_on_the_results": {"notes": ["They are fitted to E = −Σ J e·e over pairs of unit vectors, so a positive J favours parallel spins. There are 5 couplings, out to 9.2 Å, which take in those of longer bonds. Of the couplings, 2 are too small to tell from none, and taken as none. The fit misses the energies by 0.06 meV per spin, where those energies span 5.8 meV per spin. So large a misfit could hide weak couplings that matter, so the results are rough.", "All of one atom's couplings add up to: Mo +5.73 meV.", "In the model this order is stable against every small turn, so no spiral, canting or other order lies lower.", "The magnons are from linear spin-wave theory without anisotropy. Their stiffness is the geometric mean of three principal values that run from 7.5 to 140 meV Å².", "The remaining notes are on the crystal's structure and ground state.", "The crystal's relaxation moved far from the starting structure.", "The crystal's strongest bonds, judged by their lengths, formed layers before its relaxation, and now form a three-dimensional network.", "The magnetic order is undecided, since the lowest states are too close to rank with confidence.", "The gap depends on the order: in r²SCAN+U+rVV10 and on the same k-points, another state, with opposed spins and no net moment, has a gap that is 0.07 eV wider.", "The gap in r²SCAN+U+rVV10 may be too narrow, but a U on Mo or W can also open a gap in a crystal that is really a metal."]}, "run_times": {"this_property": ["r²SCAN+U+rVV10 single point, 14 runs (24 atoms, spin-polarised): from 18 s to 80 s (both of those: 36 k-points) on 16 vCPUs (Intel Xeon), summing to 8.0 min.", "UppASD, classical Heisenberg Monte Carlo temperature scan with the model's ground state and spin waves (1 spin and 3 couplings per cell, supercells of some thousands of spins): 16 s on 16 vCPUs (Intel Xeon).", "Together these used 2.2 vCPU-hours."]}}